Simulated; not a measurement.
{"series": "Al(iPr-amd)Cl* → Al(iPr-amd)* + Cl* (iPr-amd is N,N'-diisopropylacetamidinate, C8H17N2), on the clean faces of conductors", "what_changes": "the face", "about": "These values are gathered from the members' own records, and the series may have further members that aren't given here. A pair of members is compared in the methods that have both. The methods disagree on it if two put it in opposite orders, each by more than any stated margin, and it's otherwise too close to tell if one is within that margin. Signs are counted likewise. A percentage is null where the mean size is within the margin. Agreement between methods doesn't show that they're right.", "quantities": [{"quantity": "the reaction's energy, in eV", "methods_and_checks": ["Plane-wave PAW DFT. rev-vdW-DF2 made the structures and vibrations, from starts that learned potentials proposed, and r²SCAN+rVV10, optB88-vdW and RPBE are single points on those structures. optB88-vdW is close kin to rev-vdW-DF2, so their agreement shows little, and RPBE has no dispersion, so it binds large fragments too weakly. A star marks what is adsorbed. Each fragment is alone in its cell on a clean face, where a film that grows is crowded and rough. Energies are electronic, with no zero-point energy unless they say so. Against 9 binding energies of H, O and small molecules on Ru, Rh and Ir, derived from measurements, the mean absolute error was 0.33 eV (29% of the mean size) in rev-vdW-DF2, 0.49 (43%) in r²SCAN+rVV10, 0.33 (29%) in optB88-vdW and 0.29 (25%) in RPBE. In rev-vdW-DF2, all of them were too strong. RPBE's error is mostly that of NH₃ and two alkanes, which it binds too weakly or not at all. In rev-vdW-DF2, 7 differences between them of over 0.2 eV (0.61 on average) were 25% off, and 100% had the right sign. So rev-vdW-DF2 missed our pass mark (0.2 eV and 25%, with differences under 50% off and 85% right in sign). Trends between faces are barely tested. No measured case had a halogen, a precursor or a large ligand, or was on Mo or a compound. In all 26 whole reactions that were checked against tabulated enthalpies (of metal halides, carbonyls and RuO₄), all four methods put the way from the gaseous precursor to the film too far uphill, by a mean 1.6 to 1.9 eV a molecule (47% to 57% of the mean size). Their spread doesn't show this error, and how it's shared among the steps is unknown."], "members": [{"member": "CoAl(110)", "note": "Al(iPr-amd)Cl* had the program's warning on its electronic state: unconfirmed nonmagnetic state.", "rev-vdW-DF2": -0.14, "r²SCAN+rVV10": -0.2, "optB88-vdW": -0.06, "RPBE": -0.06}, {"member": "NiAl(100)", "rev-vdW-DF2": 0.05, "r²SCAN+rVV10": 0.07, "optB88-vdW": 0.14, "RPBE": 0.16}, {"member": "NiAl(110)", "rev-vdW-DF2": 0.39, "r²SCAN+rVV10": 0.28, "optB88-vdW": 0.47, "RPBE": 0.37}, {"member": "Ni₂Al₃(10-11)", "rev-vdW-DF2": 0.22, "r²SCAN+rVV10": 0.33, "optB88-vdW": 0.26, "RPBE": 0.18}, {"member": "η₂-CuAl(001)", "rev-vdW-DF2": 0.73, "r²SCAN+rVV10": 0.89, "optB88-vdW": 0.78, "RPBE": 0.21}, {"member": "θ-CuAl₂(001)", "rev-vdW-DF2": 0.38, "r²SCAN+rVV10": 0.28, "optB88-vdW": 0.49, "RPBE": 0.34}, {"member": "θ-CuAl₂(101)", "rev-vdW-DF2": 0.28, "r²SCAN+rVV10": 0.37, "optB88-vdW": 0.34, "RPBE": -0.2}], "agreement": {"margin": 0.05, "all methods but RPBE": {"on_each_member's_sign": {"agree": 6, "disagree": 0, "too_close_to_tell": 1}, "on_each_pair's_order": {"agree": 15, "disagree": 2, "too_close_to_tell": 4}}, "all methods": {"on_each_member's_sign": {"agree": 5, "disagree": 1, "too_close_to_tell": 1}, "on_each_pair's_order": {"agree": 8, "disagree": 7, "too_close_to_tell": 6}}, "r²SCAN+rVV10 against rev-vdW-DF2": {"on_each_member's_sign": {"agree": 6, "disagree": 0, "too_close_to_tell": 1}, "on_each_pair's_order": {"agree": 15, "disagree": 2, "too_close_to_tell": 4}, "mean_difference": 0.0157, "mean_absolute_difference_as_percent_of_the_mean_size": 29.7, "mean_absolute_difference_in_changes_between_members_as_percent_of_their_mean_size": 40.0}, "optB88-vdW against rev-vdW-DF2": {"on_each_member's_sign": {"agree": 6, "disagree": 0, "too_close_to_tell": 1}, "on_each_pair's_order": {"agree": 20, "disagree": 0, "too_close_to_tell": 1}, "mean_difference": 0.0729, "mean_absolute_difference_as_percent_of_the_mean_size": 23.3, "mean_absolute_difference_in_changes_between_members_as_percent_of_their_mean_size": 9.0}, "RPBE against rev-vdW-DF2": {"on_each_member's_sign": {"agree": 5, "disagree": 1, "too_close_to_tell": 1}, "on_each_pair's_order": {"agree": 12, "disagree": 5, "too_close_to_tell": 4}, "mean_difference": -0.13, "mean_absolute_difference_as_percent_of_the_mean_size": 58.9, "mean_absolute_difference_in_changes_between_members_as_percent_of_their_mean_size": 87.8}}}, {"quantity": "the barrier, as the rise from the reactants to the highest of them, the top and the products, in eV", "methods_and_checks": ["Plane-wave PAW DFT. rev-vdW-DF2 made the structures and vibrations, from starts that learned potentials proposed, and r²SCAN+rVV10, optB88-vdW and RPBE are single points on those structures. optB88-vdW is close kin to rev-vdW-DF2, so their agreement shows little, and RPBE has no dispersion, so it binds large fragments too weakly. A star marks what is adsorbed. Each fragment is alone in its cell on a clean face, where a film that grows is crowded and rough. Energies are electronic, with no zero-point energy unless they say so. Against 15 barriers of small molecules on Ru, Rh, Ir and NiAl, derived from measurements (three are those of functionals that match molecular beams, one of them RPBE), the mean absolute error was 0.41 eV (46% of the mean size) in rev-vdW-DF2, 0.50 (55%) in r²SCAN+rVV10, 0.35 (39%) in optB88-vdW and 0.16 (18%) in RPBE. On average rev-vdW-DF2 put the 7 from the gas 0.56 eV (77%) too low, the 5 splittings on the surface 0.29 eV (31%) too low and the 3 recombinations 0.28 eV (22%) too high. In rev-vdW-DF2, 29 differences between them of over 0.2 eV (0.87 on average) were 58% off, and 86% had the right sign. So rev-vdW-DF2 missed our pass mark (0.2 eV and 25%, with differences under 50% off and 85% right in sign). RPBE met it. Trends between faces are barely tested. No measured case had a halogen, a precursor or a large ligand, or was on Mo or a silicide. In all 26 whole reactions that were checked against tabulated enthalpies (of metal halides, carbonyls and RuO₄), all four methods put the way from the gaseous precursor to the film too far uphill, by a mean 1.6 to 1.9 eV a molecule (47% to 57% of the mean size). Their spread doesn't show this error, and how it's shared among the steps is unknown."], "members": [{"member": "CoAl(110)", "note": "Al(iPr-amd)Cl* had the program's warning on its electronic state: unconfirmed nonmagnetic state. The top had the program's warning on its electronic state: unconfirmed nonmagnetic state.", "rev-vdW-DF2": 0.12, "r²SCAN+rVV10": 0.13, "optB88-vdW": 0.16, "RPBE": 0.22}, {"member": "NiAl(100)", "rev-vdW-DF2": 0.71, "r²SCAN+rVV10": 0.82, "optB88-vdW": 0.74, "RPBE": 0.7}, {"member": "NiAl(110)", "rev-vdW-DF2": 0.4, "r²SCAN+rVV10": 0.4, "optB88-vdW": 0.47, "RPBE": 0.37}, {"member": "Ni₂Al₃(10-11)", "r²SCAN+rVV10": 1.1, "optB88-vdW": 1.09, "RPBE": 0.6}, {"member": "η₂-CuAl(001)", "rev-vdW-DF2": 0.98, "r²SCAN+rVV10": 1.13, "optB88-vdW": 1.04, "RPBE": 0.58}, {"member": "θ-CuAl₂(001)", "rev-vdW-DF2": 0.5, "r²SCAN+rVV10": 0.54, "optB88-vdW": 0.56, "RPBE": 0.34}, {"member": "θ-CuAl₂(101)", "rev-vdW-DF2": 0.3, "r²SCAN+rVV10": 0.37, "optB88-vdW": 0.34, "RPBE": 0.0}]}]}